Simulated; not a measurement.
{"formula": "Sr3Ag3Sn8", "space_group": "C2/m", "property": "plasma frequency and Fermi velocity", "method": {"name": "r²SCAN", "program": "The DFT code and BoltzTraP2 26.3.1", "known_error": "In our tests on 28 metals, its plasma frequencies missed the measured ones by 13% in the median and were mostly too high, most of all in the magnets Fe and FeSn, at 1.7 and 2.6 times the measured."}, "notes": ["BoltzTraP2 interpolated the bands from 3333 irreducible k-points. The sums over the Fermi surface are at 300 K, without spin–orbit coupling. The plasma frequency is Drude's, unscreened. All electrons are taken to have one mean free path λ, which isn't calculated. Correlations that make electrons heavier are left out.", "The remaining notes are on the crystal's structure and ground state.", "r²SCAN puts grey tin, the reference for Sn, about 0.1 eV per atom too far below white tin, the metal (against the real difference in Mehl et al., arXiv:2010.07168). So a metal's formation energy can be about 0.1 eV too high for each Sn atom, as our fit to measured intermetallics also finds, with a wide scatter. That changes its energy above the hull only where elemental Sn is a competing phase."], "values": {"plasma_frequency_eV": 3.52, "rms_fermi_velocity_1e5_m_per_s": 6.51, "resistivity_times_mean_free_path_1e-16_ohm_m2": 28.7, "lowest_plasma_frequency_eV": 1.8, "highest_plasma_frequency_eV": 4.21, "resistivity_times_mean_free_path_along_best_axis_1e-16_ohm_m2": 20.2, "resistivity_times_mean_free_path_along_worst_axis_1e-16_ohm_m2": 78.8}, "structure": {"cell": {"a": 17.524, "b": 5.042, "c": 10.525, "beta": 125.02}, "sites": [["Sr", "2a", 0, 0, 0], ["Sr", "4i", 0.3004, 0, 0.3113], ["Ag", "2c", 0, 0, 0.5], ["Ag", "4i", 0.3387, 0, 0.6915], ["Sn", "4i", 0.1415, 0, 0.4212], ["Sn", "4i", 0.1519, 0, 0.8735], ["Sn", "4i", 0.3505, 0, 0.9668], ["Sn", "4i", 0.499, 0, 0.3132]], "relaxed_in": "r²SCAN", "starting_structure": "a calculated one from the Alexandria database"}, "ground_state": {"method": "r²SCAN", "program": "dft", "energy_above_hull_meV_per_atom": 68, "magnetic_order": "none"}, "notes_on_the_results": {"notes": ["The plasma frequency is 4.21 eV along b, 4.03 at 15° from the normal to the bc plane and 1.80 at 15° from c, with a root mean square of 3.52. On their own k-mesh, these sums have 0.31 states per eV and atom at the Fermi level.", "The resistivity times λ is 20.2 × 10⁻¹⁶ Ω m² along b, 23.5 at 14° from the normal to the bc plane and 78.8 at 14° from c, with a harmonic mean of 28.7."]}, "run_times": {"this_property": ["r²SCAN single point with band energies, 11 runs (14 atoms, 135 k-points): from 16 s (bands at 64 k-points) to 82 s (bands at 1,111 k-points) on 16 vCPUs, summing to 10 min.", "BoltzTraP2, band interpolation and Boltzmann transport, 4 runs (14 atoms, 6 bands): from 5 s (64 irreducible k-points) to 13 s (1,224 irreducible k-points) on 4 vCPUs (AMD EPYC), summing to 29 s.", "BoltzTraP2, band interpolation and Boltzmann transport (14 atoms, 6 bands, 3,333 irreducible k-points): 32 s on 32 vCPUs (AMD EPYC).", "Together these used 3.0 vCPU-hours."]}}